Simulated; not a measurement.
{"material": "amorphous Si₇₂Ca₁₇Y₁₁ oxynitride with 59% N", "nominal_atomic_percent": {"Ca": 7.17, "N": 34.11, "O": 23.71, "Si": 30.37, "Y": 4.64}, "how_its_cells_were_made": "The learned potential PET-MAD-S 1.6 cooled 6 melts of about 100 atoms (starting temperature 3700 to 4200 K) at 81 to 92 K/ps, with its pressure corrected to DFT's, to 45% of their starting temperature, and then to 300 K in a few ps. VASP, in r²SCAN+rVV10 without spin, then relaxed each glass's atoms and volume at 0 K. Springs kept the hot anions from pairing. So fast a quench leaves more disorder than a real glass has, and the composition may really crystallise or unmix.", "cell": "Number 2 of 6. One cell's values scatter about the glass's.", "atoms_in_the_cell": {"Ca": 7, "N": 34, "O": 24, "Si": 31, "Y": 4}, "structure": {"method": "A learned potential's quench, last relaxed in r²SCAN+rVV10 by our DFT code.", "cubic_cell_side_angstrom": 10.752, "positions_angstrom": {"Ca": [[9.38, 3.65, 7.49], [5.64, 7.47, 1.3], [8.48, 3.38, 3.82], [3.84, 3.64, 2.8], [0.97, 10.08, 9.63], [5.16, 3.52, 6.4], [8.54, 0.76, 8.97]], "N": [[3.45, 10.2, 4.92], [7.54, 6.66, 3.02], [1.44, 3.6, 6.62], [2.99, 7.0, 8.24], [8.94, 5.34, 5.79], [1.69, 4.54, 9.22], [9.37, 10.72, 6.66], [4.84, 1.97, 4.29], [8.56, 3.5, 0.93], [1.31, 5.1, 1.55], [4.95, 3.84, 8.77], [0.61, 6.98, 9.87], [0.82, 9.47, 5.06], [1.35, 3.9, 4.13], [5.55, 8.11, 9.45], [7.03, 7.33, 6.91], [9.24, 10.33, 3.93], [7.58, 1.56, 5.06], [3.54, 5.05, 5.4], [9.62, 8.09, 5.68], [6.07, 10.05, 4.25], [7.1, 9.71, 8.22], [2.87, 2.08, 9.05], [6.8, 1.27, 2.37], [2.01, 1.37, 4.95], [0.08, 6.18, 7.59], [9.24, 6.38, 0.87], [4.39, 7.8, 5.15], [6.87, 4.89, 10.52], [6.57, 10.67, 0.07], [10.27, 7.82, 2.88], [5.45, 2.56, 0.43], [8.55, 7.51, 9.27], [6.2, 5.36, 5.09]], "O": [[4.73, 0.17, 9.05], [0.52, 2.96, 0.13], [3.16, 3.6, 0.46], [7.6, 8.46, 0.96], [0.51, 8.94, 7.76], [9.59, 1.01, 0.49], [10.5, 2.79, 2.49], [3.67, 6.8, 0.2], [2.58, 10.31, 7.84], [6.46, 4.11, 2.52], [2.43, 9.31, 0.49], [4.1, 8.91, 2.58], [7.05, 4.73, 7.53], [9.84, 5.15, 3.16], [1.0, 6.27, 5.32], [4.84, 5.97, 3.12], [4.14, 0.5, 1.41], [0.17, 2.13, 8.37], [4.15, 1.41, 6.78], [7.63, 2.75, 8.86], [1.9, 10.43, 2.71], [10.13, 2.17, 5.19], [10.03, 9.06, 0.3], [9.4, 4.99, 9.42]], "Si": [[5.73, 0.98, 1.07], [3.73, 1.13, 5.21], [4.07, 7.24, 9.49], [10.15, 8.88, 4.15], [4.64, 9.18, 4.2], [9.96, 2.49, 0.95], [1.91, 4.88, 5.46], [9.95, 6.54, 9.0], [7.09, 7.99, 8.43], [1.63, 4.18, 0.17], [6.3, 1.03, 4.0], [5.95, 9.94, 9.45], [4.61, 6.18, 4.85], [1.52, 3.03, 8.32], [8.87, 7.94, 0.16], [6.6, 4.02, 8.97], [6.77, 3.54, 0.95], [1.87, 10.55, 4.33], [0.44, 4.31, 2.76], [0.96, 2.63, 5.25], [3.17, 10.01, 1.73], [3.54, 0.78, 8.18], [9.09, 0.8, 5.18], [1.53, 6.17, 8.68], [8.57, 5.01, 0.08], [4.14, 3.02, 9.97], [9.16, 6.57, 2.6], [7.39, 5.81, 6.3], [10.44, 9.44, 6.51], [6.45, 5.54, 3.4], [10.21, 6.45, 6.02]], "Y": [[7.45, 9.32, 5.91], [1.12, 7.45, 1.14], [8.36, 10.36, 1.73], [2.58, 8.53, 6.56]]}}, "density": {"method": "The volume that VASP's r²SCAN+rVV10 gave after the learned potential's quench.", "known_error": "It was 4% from the measured density (root mean square) in 45 oxide glasses and dense films.", "g_per_cm3": 3.16}, "thermal_conductivity": {"method": "Calculated by the harmonic theory of Allen and Feldman, in r²SCAN+rVV10 without spin, by our plane-wave PAW DFT code. That relaxed the cell's atoms again at its volume, to 0.003 eV/Å, and found its force constants by perturbation theory, at 500 eV and Γ. They were interpolated to 4×4×4 wavevectors, with the long-ranged forces of the Born charges. A mode's diffusivity sums its couplings to the others by the heat flux, and we gave that sum's delta function a Gaussian's standard deviation of 1.5 meV, which is four spacings of the lower half of the modes. The modes have Bose–Einstein statistics, and the structure is frozen at every temperature. Anharmonicity, the long free paths of sound waves, any electrons' heat and a film's interfaces are left out.", "known_error": "It usually reads low, and it failed its check on films. For about 55 bulk oxide glasses at room temperature, it gave a median 0.8 of the measured value, and 0.65 to 1.1 for eight in ten. About a quarter of those were measured as diffusivities, which we multiplied by our own heat capacities. For 19 oxide and nitride films the median was 0.8 too, but that range was 0.5 to 1.6, and it predicted the changes between one laboratory's films no better than assuming none. In–Zn and In–Ga–Zn oxides read 0.45 to 0.75, and no oxide of Hf or Zr could be checked. Other temperatures are nearly unchecked, and the cold values can be much lower still, as Si₃N₄'s was at 100 K.", "cautions": ["Some of these results are doubtful; see the notes after them."], "at_300_k_w_per_m_k": 1.01, "along_x_y_and_z_at_300_k_w_per_m_k": [1.12, 0.935, 0.975], "by_temperature_w_per_m_k": {"100 K": 0.449, "150 K": 0.661, "200 K": 0.814, "250 K": 0.926, "300 K": 1.01, "400 K": 1.12, "500 K": 1.19, "600 K": 1.23}, "notes_on_the_results": {"cautions": ["In this cell, some interpolated modes away from Γ are imaginary, and are left out."]}}, "dielectric_response": {"method": "Perturbation theory in r²SCAN+rVV10 by our DFT code, on a shifted 2×2×2 mesh, with the ions' part from the harmonic modes at Γ. One soft mode can dominate that part in a cell.", "known_error": "These weren't themselves checked against measurements. In 356 oxide cells both constants were a median 2% above those of a method in VASP, whose static constant erred by about 25% against measured oxides. That one was 1.6 to 1.8 times too high for five of nine films with much La or Zr, and only 0.4 to 0.6 of the four highest measured constants, those of Nb₂O₅, SrTa₂O₆, LaLuO₃ and a bismuth borate.", "electronic_dielectric_constant": 3.59, "static_dielectric_constant": 12.5, "mean_born_charges_e": {"Ca": 2.51, "N": -2.38, "O": -2.0, "Si": 3.13, "Y": 3.54}}, "run_times": ["r²SCAN+rVV10 relaxation, perturbation theory with a field and Allen–Feldman sums in our DFT code (100 atoms): 385 s on 16 vCPUs (AMD EPYC)."]}